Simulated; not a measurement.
{"property": "binding energies and charge levels of a defect pair", "host": "wurtzite GaN", "formula": "GaN", "space_group": "P6_3mc", "defect": "O on a site of N next to P on a site of N", "symbol": "O_N–P_N", "method": "The defects' values and the gaps are calculated by DFT, and not measured. The main ones are the hybrid HSE06's, with r²SCAN's beside them where those were obtained. The program is the DFT code, a plane-wave PAW code, at 420 eV, with one mean-value k-point in each supercell. In every functional the cell is held at r²SCAN's lattice, and the host's sites and the distances between them are r²SCAN's. At each charge r²SCAN relaxed many starts in the small cell (sites, bonds made or broken, spins and random moves), and the best of those in the main cell. HSE06 then relaxed the best few at the charges that might be stable, with further starts where a carrier might settle on one atom. Charged cells have Kumagai and Oba's correction (Phys. Rev. B 89, 195205), by our own code, with the static permittivity. Band edges are the perfect crystal's in the same functional, a hybrid's from a coarse mesh plus r²SCAN's change to a fine one, and they aren't shifted to the measured gap. As a check of the size, r²SCAN's lowest structures were relaxed again in the large cell. There is no spin–orbit coupling, dispersion term or vibrational energy. Each run's spin is collinear and fixed. Open shells with no net spin were tried only on dangling bonds in a covalent crystal, or where some moments had turned over by themselves. Holes on separate anions were mostly tried only with parallel spins, so their net spin is undecided.", "known_error": "Against 60 measured levels of pairs, most of them in Si and none a deep one in an oxide, this method's HSE06 missed by 0.09 eV on average and by at most 0.42, so close levels or spins may be in the wrong order, and 14 of the 60 came out metastable or at or beyond a band's edge. Against 18 measured binding energies HSE06 missed by 0.21 eV on average and by at most 0.74, nearly always binding too strongly. Other functionals' values weren't checked against measurements. Levels in wide-gap oxides and nitrides are probably less sure, since they move with the share of exact exchange. The large cell moved about 95% of r²SCAN's levels and bindings by 0.09 eV or less, though it tends to move a layered host's further. Searching 61 defects again, with three times the random moves, found a lower state in HSE06 for 5 of them, by 0.2 to 0.5 eV, and at 7 of 183 stable charges.", "definitions": "The two parts are nearest neighbours of their kinds of site, and an interstitial lies beside its partner or on an atom beside it. A binding energy is the separate parts' energy less the pair's, so it's positive where they attract. At a fixed charge the parts share it in the cheapest way that their counted states allow, which may leave a hole (h⁺) or an electron (e⁻) to the crystal. At a given Fermi level each has its own stable charge, and electrons come and go at that level. A neutral defect is the lowest of its neutral state and its charged ones with their carriers given to the crystal, at the band's edge or self-trapped. Each charge has the lowest sites, shape and spin that were found for it, so a level may join states on unlike sites. Levels are thermodynamic. Stable charges, structures and unlabelled values are HSE06's. A level at or just beyond an edge is of a localised state, and may lie inside the real gap, above all where HSE06's is too narrow. Another functional's values are for the same charges, from its own valence band, and may lie outside its own gap. They're left out where no such state was obtained in it, or its lowest isn't counted. A state isn't counted if a carrier has over 30% of its weight spread on the far half of the atoms, so shallow, hydrogen-like levels are missing, and such a donor or acceptor shows as charged across the gap. Nor is one in which the host breaks down at an extreme charge, by joining its anions with more holes than the parts bring or by further atoms leaving their sites, though most that have a milder charge's shape do count, as do most pairs with v_O at +2. Such states weren't searched in full. A state's energy is its cell's less the perfect cell's, with its electrons exchanged at the valence band's top and no reservoir for its atoms. Its nearest atoms are in Å from its middle. An atom's moment is the spin in its share of the cell, which can be a neighbour's dangling bond's. A small v is a vacancy.", "notes_with_values_in_HSE06_unless_they_name_another_method": [], "band_gap_eV": {"HSE06": 3.2, "r2SCAN": 2.35}, "binding_energies": {"at_fixed_charge": [{"reaction": "O_N(+1) + P_N(0) → O_N–P_N(+1)", "binding_eV": {"HSE06": 0.06, "r2SCAN": 0.06, "r2SCAN_in_the_large_cell": 0.06}}], "by_fermi_level_in_HSE06": [{"fermi_level": "the valence band's top", "reaction": "O_N(+1) + P_N(+1) + e⁻ → O_N–P_N(+1)", "binding_eV": {"HSE06": -0.11}}, {"fermi_level": "mid-gap", "reaction": "O_N(+1) + P_N(0) → O_N–P_N(+1)", "binding_eV": {"HSE06": 0.06}}, {"fermi_level": "the conduction band's bottom", "reaction": "O_N(+1) + P_N(0) → O_N–P_N(+1)", "binding_eV": {"HSE06": 0.06}}], "between_neutral_defects_in_HSE06": {"binding_eV": {"HSE06": 0.06}, "with_their_carriers_in_the_crystal": ["O_N–P_N(+1)", "O_N(+1)"]}, "further_apart_in_r2SCAN": {"charge": 1, "about": "Some pairings beyond nearest neighbours, on the nearest pair's kinds of site, each relaxed once at its spin, with no search. A negative energy means that it's bound more strongly.", "pairings": [{"sites_apart_Å": 4.5, "energy_above_the_nearest_pair_eV": {"r2SCAN": 0.07}}, {"sites_apart_Å": 4.5, "energy_above_the_nearest_pair_eV": {"r2SCAN": 0.08}}]}}, "stable_charges_in_HSE06": [1], "charge_transition_levels": [], "parts_alone": {"O_N": {"stable_charges_in_HSE06": [1], "charge_transition_levels": []}, "P_N": {"stable_charges_in_HSE06": [1, 0], "charge_transition_levels": [{"transition": "(+1/0)", "above_valence_band_eV": {"HSE06": 0.16, "r2SCAN": -0.08, "r2SCAN_in_the_large_cell": -0.07}, "below_conduction_band_in_HSE06_eV": 3.04}]}}, "states": [{"method": "HSE06", "charge": 3, "stable_for_fermi_levels_eV": null, "net_spin_μB": 0, "structure": "One O lies on a 4-fold site of N, with 4 Ga at 1.95 to 2.09 Å. One P lies 0.62 Å from a 4-fold site of N, with 1 N at 1.87 Å and 4 Ga at 2.22 to 2.73 Å. Those two atoms are 2.94 Å apart. Of the host's other atoms, these have drawn apart: N–Ga from 1.95 to 3.05 Å.", "energy_eV": {"HSE06": -554.307}, "of_which_Kumagai_Oba_correction_eV": 1.577}, {"method": "HSE06", "charge": 2, "stable_for_fermi_levels_eV": null, "net_spin_μB": 1, "structure": "One P lies on a 4-fold site of N, with 4 Ga at 2.22 to 2.29 Å. One O lies on a 4-fold site of N, with 4 Ga at 1.99 to 2.04 Å. Those two atoms are 3.21 Å apart. Its largest moments, in μB, are 0.36 on P.", "energy_eV": {"HSE06": -554.812}, "of_which_Kumagai_Oba_correction_eV": 0.742}, {"method": "HSE06", "charge": 1, "stable_for_fermi_levels_eV": [0.0, 3.2], "net_spin_μB": 0, "structure": "One O lies on a 4-fold site of N, with 4 Ga at 2.01 to 2.04 Å. One P lies on a 4-fold site of N, with 4 Ga at 2.20 to 2.22 Å. Those two atoms are 3.24 Å apart.", "energy_eV": {"HSE06": -554.975}, "of_which_Kumagai_Oba_correction_eV": 0.224, "nearest_atoms": ["O -0.80 -0.46 -1.33", "P 0.80 0.46 1.33", "Ga -0.78 -0.45 -3.33", "Ga 0.90 0.52 -0.87", "Ga -0.77 -2.35 -0.57", "Ga -2.43 0.51 -0.57", "Ga -0.98 -0.57 2.10", "Ga 0.83 2.55 2.08", "Ga 2.62 -0.56 2.08"], "next_state_found": {"method": "HSE06", "higher_by_eV": {"HSE06": 0.03}, "net_spin_μB": 0, "structure": "One O lies on a 4-fold site of N, with 4 Ga at 1.99 to 2.06 Å. One P lies on a 4-fold site of N, with 4 Ga at 2.19 to 2.22 Å. Those two atoms are 3.25 Å apart."}}, {"method": "HSE06", "charge": 0, "stable_for_fermi_levels_eV": null, "net_spin_μB": 1, "structure": "One P lies on a 4-fold site of N, with 4 Ga at 2.21 to 2.24 Å. One O lies 0.34 Å from a 4-fold site of N, with 4 Ga at 1.92 to 2.23 Å. Those two atoms are 3.26 Å apart. Its largest moments, in μB, are 0.28 on Ga, 0.13 on O and 0.10 on Ga.", "energy_eV": {"HSE06": -551.256}, "of_which_Kumagai_Oba_correction_eV": 0}, {"method": "HSE06", "charge": -1, "stable_for_fermi_levels_eV": null, "net_spin_μB": 0, "structure": "One P lies on a 4-fold site of N, with 4 Ga at 2.22 to 2.29 Å. One O lies 0.78 Å from a 4-fold site of N, with 3 Ga at 1.84 to 2.02 Å. Those two atoms are 3.48 Å apart. Of the host's other atoms, these have drawn together: Ga–Ga from 3.18 to 2.51 Å.", "energy_eV": {"HSE06": -547.916}, "of_which_Kumagai_Oba_correction_eV": 0.093}], "search": {"charges_tried": [-1, 0, 1, 2, 3], "r2SCAN_relaxations_in_the_small_cell": 256, "r2SCAN_relaxations_in_the_main_cell": 31, "HSE06_relaxations": 11}, "host_crystal": {"lattice": "relaxed in r²SCAN", "primitive_cell_Å": ["3.1830 0.0000 0.0000", "-1.5915 2.7566 0.0000", "0.0000 0.0000 5.1833"], "atoms_Å": ["Ga 0.0000 1.8377 0.0001", "Ga 1.5915 0.9189 2.5917", "N 0.0000 1.8377 1.9530", "N 1.5915 0.9189 4.5447"], "static_permittivity_in_r2SCAN_xx_yy_zz": [9.6, 9.6, 10.6], "supercells": {"small": {"atoms": 72, "nearest_image_Å": 9.9}, "main": {"atoms": 156, "nearest_image_Å": 12.6, "matrix": [[3, -1, 1], [-2, -3, 2], [1, -2, -2]], "k_point": [0.23, 0.27, 0.25]}, "large": {"atoms": 312, "nearest_image_Å": 16.4}}}, "run_times": ["search of many r²SCAN relaxations, four at a time, in the small cell, 8 runs (72 atoms): 600 to 1,129 s each on 16 vCPUs (AMD EPYC).", "r²SCAN relaxation, in the main cell, 36 runs: 49 to 227 s each on 8 vCPUs (AMD EPYC, Intel Xeon).", "HSE06 band edges, in the primitive cell (4 atoms): 11 s on 32 vCPUs (AMD EPYC).", "r²SCAN band edges, in the primitive cell, 2 runs (4 atoms): 6 to 9 s each on 32 vCPUs (AMD EPYC).", "HSE06 relaxation, in the main cell, 12 runs: 6 to 17 s each on one H100.", "r²SCAN relaxation, in the large cell: 58 s on 32 vCPUs (AMD EPYC).", "r²SCAN relaxation, in the large cell, 2 runs: 6 to 9 s each on one H100."]}